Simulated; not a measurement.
{"formula": "YbSn", "space_group": "P4/mmm", "property": "surface energy and work function", "of": {"face": "(1 0 0)", "termination": "half a plane of Sn, with Yb at 1.73 Å beneath it as cut"}, "method": {"name": "r²SCAN on a slab", "program": "dft", "known_error": "In our r²SCAN tests, work functions were 0.2 eV too low on average and up to 0.7 (37 faces of 16 crystals), and five elements' mean surface energies within 21% of measurement; compounds' are untested."}, "notes": ["The surface stress is rough: in our test on one face of a metal, it went from 0.8 to 1.9 N/m with the mesh and the thickness.", "The cut leaves half of one plane on each side, and a face that ends in a whole plane can have very different values.", "The cut breaks 26.2 Yb–Sn (3.29 Å), 13.1 Sn–Sn (3.46 Å) and 6.6 Yb–Yb (3.46 Å) bonds per nm², for the two new faces together.", "The slab is bare and stoichiometric. A learned potential (PET-OMat) chose its cut and starting positions, from which r²SCAN relaxed it. A reconstruction may have been missed, and no other thickness was tried.", "The values leave out spin–orbit coupling.", "The remaining notes are on the crystal's structure and ground state.", "A real form can lie above another if it is made at high pressure or temperature. DFT can also misrank two forms, as r²SCAN puts rutile above anatase, and hcp Co above bcc.", "r²SCAN binds trivalent Yb too weakly, by about 0.6 eV for each Yb atom beyond its usual error, and divalent YbCl₂ by 0.4, in our tests against measurement. It also puts Yb's filled 4f levels too high, which narrows the gap of a compound of divalent Yb or closes it."], "caution": "The crystal's structure or ground state is in some doubt; see the notes after the results.", "values": {"surface_energy_J_per_m2": 0.96, "work_function_eV": 4.46, "tensile_surface_stress_averaged_over_directions_N_per_m": -0.5, "outer_atoms_move_out_from_slab_middle_A": {"Sn": -0.43}}, "structure": {"cell": {"a": 3.461, "c": 4.408}, "sites": [["Yb", "1a", 0, 0, 0], ["Sn", "1d", 0.5, 0.5, 0.5]], "relaxed_in": "r²SCAN", "starting_structure": "a measured one from the Crystallography Open Database", "slab": {"atoms": 20, "thickness_A": 17.3, "surface_cell": {"a": 5.6, "b": 5.6, "gamma": 76.3}}}, "ground_state": {"method": "r²SCAN", "program": "dft", "energy_above_hull_meV_per_atom": 13, "magnetic_order": "none"}, "notes_on_the_results": {"notes": ["The remaining notes are on the crystal's structure and ground state.", "The crystal lies 13 meV per atom above another structure of this formula, one built by analogy with a form of CaSn, in space group Cmcm.", "Spin–orbit coupling takes the ground state's density of states at the Fermi level from 0.61 to 0.91 per eV per atom. So large a change may come from a sharp peak, and is then unreliable."]}, "run_times": {"this_property": ["The learned potential PET-OMat, first guess at the structure, which DFT may not use (2 atoms): 9 s on 4 vCPUs (AMD EPYC).", "The learned potential PET-OMat, screening and relaxations of candidate slabs, 3 runs (at most 112 atoms): from 23 s (1 face) to 77 s (12 faces) on 16 vCPUs (AMD EPYC), summing to 2.1 min.", "r²SCAN relaxation in a fixed cell, 3 runs (cell with vacuum): from 27 s (12 atoms, 77 k-points, 6 steps) to 56 s (16 atoms, 66 k-points, 5 steps) on 16 vCPUs (Intel Xeon), summing to 2.2 min.", "r²SCAN relaxation in a fixed cell (8 atoms, 121 k-points, cell with vacuum, 3 steps): 31 s on 4 vCPUs (Intel Xeon).", "r²SCAN single point, 3 runs (cell with vacuum): from 40 s (12 atoms, 160 k-points) to 65 s (20 atoms, 100 k-points) on 16 vCPUs (Intel Xeon), summing to 2.4 min.", "r²SCAN single point, 5 runs: from 13 s (2 atoms, 3,840 k-points) to 84 s (8 atoms, 256 k-points, cell with vacuum) on 4 vCPUs (Intel Xeon), summing to 3.7 min.", "Together these used 2.1 vCPU-hours.", "These runs were for 4 cuts of its faces together."]}}